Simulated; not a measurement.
{"material": "amorphous Al₅₃Si₂₈Li₁₁Sr₈ oxide", "nominal_atomic_percent": {"Al": 21.29, "Li": 4.42, "O": 59.84, "Si": 11.24, "Sr": 3.21}, "how_its_cells_were_made": "The learned potential PET-MAD-S 1.6 cooled 6 melts of about 101 atoms (starting temperature 3500 to 4200 K) at 96 to 120 K/ps, with its pressure corrected to DFT's, to 45% of their starting temperature, and then to 300 K in a few ps. VASP, in r²SCAN+rVV10 without spin, then relaxed each glass's atoms and volume at 0 K. Springs kept the hot anions from pairing. So fast a quench leaves more disorder than a real glass has, and the composition may really crystallise or unmix.", "cell": "Number 2 of 6. One cell's values scatter about the glass's.", "atoms_in_the_cell": {"Al": 22, "Li": 4, "O": 62, "Si": 12, "Sr": 3}, "structure": {"method": "A learned potential's quench, last relaxed in r²SCAN+rVV10 by our DFT code.", "cubic_cell_side_angstrom": 10.765, "positions_angstrom": {"Al": [[9.6, 9.85, 6.39], [6.65, 1.37, 3.19], [5.05, 5.79, 0.84], [2.98, 9.54, 3.94], [6.22, 8.53, 1.06], [10.39, 7.34, 7.76], [0.96, 4.63, 7.24], [2.44, 1.6, 10.49], [8.46, 7.17, 5.01], [8.53, 5.27, 7.84], [2.72, 4.68, 4.52], [0.18, 6.14, 10.68], [9.24, 1.56, 1.93], [10.57, 0.4, 9.26], [4.54, 8.82, 7.0], [7.08, 2.54, 8.33], [7.87, 7.06, 10.12], [2.77, 5.29, 9.69], [2.13, 6.93, 2.63], [7.56, 8.02, 7.19], [1.86, 10.64, 7.73], [2.21, 8.01, 8.96]], "Li": [[6.53, 1.09, 0.1], [1.94, 4.06, 1.59], [7.99, 4.2, 10.72], [1.24, 10.06, 1.21]], "O": [[6.35, 6.87, 0.44], [5.89, 2.77, 4.0], [4.55, 9.15, 4.93], [2.02, 5.24, 3.06], [2.73, 3.11, 5.25], [4.79, 9.24, 0.45], [2.71, 8.86, 2.29], [1.23, 2.79, 0.16], [2.99, 9.34, 7.92], [9.55, 8.1, 6.17], [5.33, 10.43, 7.17], [6.5, 0.04, 4.31], [1.32, 10.02, 4.35], [0.01, 10.33, 7.65], [8.26, 2.01, 3.25], [8.74, 7.63, 8.55], [10.25, 5.6, 7.38], [7.79, 6.24, 6.42], [0.51, 7.15, 1.85], [8.15, 0.41, 1.11], [2.26, 8.8, 10.57], [9.23, 6.66, 0.61], [0.61, 1.83, 4.44], [0.54, 7.28, 9.33], [7.05, 1.54, 6.69], [4.44, 4.88, 4.37], [9.98, 2.01, 9.35], [9.67, 0.05, 4.98], [9.09, 6.74, 3.46], [7.12, 8.33, 5.17], [0.43, 3.1, 6.59], [3.41, 6.78, 9.08], [2.26, 7.65, 4.36], [5.49, 1.13, 1.85], [7.52, 5.56, 9.26], [8.0, 9.85, 7.19], [8.24, 3.6, 7.59], [7.66, 8.87, 0.01], [1.59, 0.58, 9.32], [3.72, 6.91, 1.35], [6.18, 8.65, 2.77], [3.99, 2.14, 10.0], [9.5, 2.97, 0.96], [5.37, 3.26, 8.06], [2.8, 0.76, 1.21], [1.84, 5.53, 5.85], [2.21, 4.37, 8.37], [3.63, 0.45, 3.64], [5.64, 4.68, 2.02], [7.04, 0.8, 9.01], [3.72, 2.93, 2.54], [4.46, 4.71, 10.24], [1.24, 7.76, 7.01], [2.22, 1.01, 6.51], [10.22, 4.64, 9.95], [1.74, 5.45, 0.29], [3.74, 7.28, 6.44], [10.6, 0.51, 2.41], [5.93, 7.97, 7.74], [10.11, 10.05, 10.49], [6.59, 3.0, 10.17], [9.28, 8.91, 1.99]], "Si": [[6.81, 0.17, 7.54], [3.43, 8.51, 0.84], [8.84, 9.79, 0.68], [9.69, 7.35, 2.08], [4.98, 3.86, 3.22], [10.48, 3.12, 10.43], [5.07, 3.25, 9.68], [6.08, 9.25, 4.25], [0.19, 0.31, 3.98], [2.24, 7.13, 5.9], [3.91, 1.28, 2.28], [1.5, 2.23, 5.74]], "Sr": [[5.18, 5.7, 7.5], [8.91, 2.58, 5.48], [4.67, 1.6, 5.8]]}}, "density": {"method": "The volume that VASP's r²SCAN+rVV10 gave after the learned potential's quench.", "known_error": "It was 4% from the measured density (root mean square) in 45 oxide glasses and dense films.", "g_per_cm3": 2.95}, "thermal_conductivity": {"method": "Calculated by the harmonic theory of Allen and Feldman, in r²SCAN+rVV10 without spin, by our plane-wave PAW DFT code. That relaxed the cell's atoms again at its volume, to 0.003 eV/Å, and found its force constants by perturbation theory, at 500 eV and Γ. They were interpolated to 4×4×4 wavevectors, with the long-ranged forces of the Born charges. A mode's diffusivity sums its couplings to the others by the heat flux, and we gave that sum's delta function a Gaussian's standard deviation of 1.4 meV, which is four spacings of the lower half of the modes. The modes have Bose–Einstein statistics, and the structure is frozen at every temperature. Anharmonicity, the long free paths of sound waves, any electrons' heat and a film's interfaces are left out.", "known_error": "It usually reads low, and it failed its check on films. For about 55 bulk oxide glasses at room temperature, it gave a median 0.8 of the measured value, and 0.65 to 1.1 for eight in ten. About a quarter of those were measured as diffusivities, which we multiplied by our own heat capacities. For 19 oxide and nitride films the median was 0.8 too, but that range was 0.5 to 1.6, and it predicted the changes between one laboratory's films no better than assuming none. In–Zn and In–Ga–Zn oxides read 0.45 to 0.75, and no oxide of Hf or Zr could be checked. Other temperatures are nearly unchecked, and the cold values can be much lower still, as Si₃N₄'s was at 100 K.", "at_300_k_w_per_m_k": 1.08, "along_x_y_and_z_at_300_k_w_per_m_k": [1.07, 1.14, 1.02], "by_temperature_w_per_m_k": {"100 K": 0.469, "150 K": 0.703, "200 K": 0.872, "250 K": 0.993, "300 K": 1.08, "400 K": 1.2, "500 K": 1.26, "600 K": 1.3}}, "dielectric_response": {"method": "Perturbation theory in r²SCAN+rVV10 by our DFT code, on a shifted 2×2×2 mesh, with the ions' part from the harmonic modes at Γ. One soft mode can dominate that part in a cell.", "known_error": "These weren't themselves checked against measurements. In 356 oxide cells both constants were a median 2% above those of a method in VASP, whose static constant erred by about 25% against measured oxides. That one was 1.6 to 1.8 times too high for five of nine films with much La or Zr, and only 0.4 to 0.6 of the four highest measured constants, those of Nb₂O₅, SrTa₂O₆, LaLuO₃ and a bismuth borate.", "electronic_dielectric_constant": 2.59, "static_dielectric_constant": 7.29, "mean_born_charges_e": {"Al": 2.7, "Li": 1.12, "O": -1.74, "Si": 3.05, "Sr": 2.44}}, "run_times": ["r²SCAN+rVV10 relaxation, perturbation theory with a field and Allen–Feldman sums in our DFT code (103 atoms): 390 s on 16 vCPUs (AMD EPYC)."]}